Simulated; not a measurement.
{"formula": "Cs2CuBr4", "space_group": "P4/mmm", "property": "refractive index and optical absorption", "method": {"name": "r²SCAN+rVV10 by independent particles, moved to HSE06's gap, without excitons, local fields, phonons or spin–orbit coupling", "program": "dft", "known_error": "We have no test on magnets, and in our tests on 54 other crystals with direct gaps over 1.2 eV, it missed the refractive index measured below the gap by 3% on average."}, "notes": ["The onsets share the error of HSE06's gap. In our tests on 44 magnetic insulators of 3d metals, HSE06 missed the measured gap, mostly an edge of absorption, by 0.7 eV on average, and was usually too wide.", "The remaining notes are on the crystal's structure and ground state.", "Without a U, the gap in r²SCAN+rVV10 of a compound with moments on an open d shell can be several times too narrow.", "r²SCAN+rVV10 can choose the wrong magnetic order, or give one to a crystal that really has none."], "caution": "Some of these results are doubtful; see the notes after them.", "structure": {"cell": {"a": 7.807, "c": 4.721}, "sites": [["Cs", "2e", 0, 0.5, 0.5], ["Cu", "1a", 0, 0, 0], ["Br", "4j", 0.2201, 0.2201, 0]], "relaxed_in": "r²SCAN+rVV10", "starting_structure": "a calculated one from the Alexandria database"}, "values": {"refractive_index_at_long_wavelengths": 1.73, "electronic_permittivity": 3.0, "refractive_index_at_589_nm": 1.91, "refractive_index_at_589_nm_by_polarisation": {"across c": 2.05, "along c": 1.62}, "birefringence_at_long_wavelengths": 0.198, "birefringence_at_589_nm": 0.429, "abbe_number": null, "onset_of_direct_absorption_at_1_per_μm_eV": 2.32, "onset_above_band_gap_eV": 0.03, "onset_of_direct_absorption_at_10_per_μm_eV": 2.32, "direct_absorption_at_589_nm_per_μm": 0, "efficiency_of_an_ideal_solar_cell_0.5_μm_thick_by_direct_absorption_percent": 9.2}, "ground_state": {"method": "r²SCAN+rVV10", "program": "dft", "energy_above_hull_meV_per_atom": 50, "magnetic_order": "antiferromagnetic"}, "notes_on_the_results": {"notes": ["Every transition is moved up by 1.27 eV, which makes the least direct gap 2.32 eV, as in HSE06. The band gap in HSE06 is 2.29 eV, and without phonons nothing is absorbed between the two.", "The transition across r²SCAN+rVV10's least direct gap is forbidden or nearly so: its Kane energy 2|p|²/m is under 0.01 eV. The first transition at that point whose mean Kane energy is 1 eV or more lies 2.44 eV higher. But absorption is strong just above that gap, so the transition across the least direct gap doesn't describe the edge.", "Some polarisation reaches 1 per μm at 2.32 eV, but from 3.87 to 4.58 eV none does, and only at 6.17 eV do they all. By axis, it is first reached at 2.32 eV across c and 6.17 eV along c. In between, the strongest absorption falls back to 0.00 per μm, at 2.58 eV.", "Up to 9 eV, the mean ε₂, smoothed by 0.1 eV, has peaks of 1.7 at 3.2 eV, 4.0 at 4.8 eV and 3.0 at 8.6 eV.", "The mean index doesn't rise from 656 nm to 486, where it is 1.83 and 1.61, so it has no Abbe number.", "Sunlight (AM1.5G) offers 9.1 mA/cm² above the band gap of 2.29 eV, of which a film 500 nm thick on a mirror, with no reflection at its front, absorbs 5.0. With only the radiative loss of a perfect absorber with that gap, a film's efficiency would be 9.2%. That is as uncertain as the absorption near the edge.", "The shift exceeds the gap that it corrects, so the strength of the absorption near the edge is uncertain. Where that absorption is strong, the index is uncertain too, even at long wavelengths. In a magnet one shift for all transitions is crude, and those within an ion's own shell, which colour many such crystals, are missing.", "A weaker band lies below the main absorption, and the onset at 1 per μm may be either's.", "The remaining notes are on the crystal's structure and ground state.", "Another structure of this formula, a measured one (COD 4343672) in space group Pnma, lies 39 meV per atom below the crystal."]}, "run_times": {"this_property": ["HSE06 single point with band energies (14 atoms, 3×3×3 k-mesh, bands at 4 k-points, spin-polarised): 73 s on 16 vCPUs (Intel Xeon).", "r²SCAN+rVV10 single point with independent-particle optics (14 atoms, 4×4×4 k-mesh, 161 bands, k·p interpolation between the k-points, spin-polarised): 69 s on 16 vCPUs (Intel Xeon).", "r²SCAN+rVV10 single point with independent-particle optics (14 atoms, 4×4×4 k-mesh, 1 k-point for the optics, 26 empty bands, spin-polarised): 58 s on 16 vCPUs (Intel Xeon).", "Together these used 53 vCPU-minutes."]}}